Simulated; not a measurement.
{"material": "amorphous SiO₂/largely crystalline HfO₂ with an oxide layer of 75% Ce and 25% Lu", "family": "dipole layers between amorphous silica and largely crystalline hafnia", "design": {"dopant": "Lu", "codopant": "Ce", "share": 75}, "added_cations_1e14_per_cm2": {"Ce": 5.44, "Lu": 1.81}, "method": "Learned potentials made this structure. NEP89 quenched the two films, and PET-MAD relaxed them, and then, with every mass set to 25 u, melted the middle of the stack at 5000 K, held it at 3200 K for 4.5 ps, cooled it to 1400 K in 9 ps and then to 100 K, and relaxed it. r²SCAN at 500 eV (PAW, Γ point, dipole correction) then relaxed it for up to 12 steps, towards 0.12 eV/Å. Atoms tagged 0 stayed where the potentials put them, and those tagged 2 moved as one body. The undoped stacks' and crystalline oxides' values were calculated beforehand in the DFT code, with the same PAW files. A threshold shift is the vacuum step of a blank, which is the same stack with a layer of HfO₂, less this stack's.", "check_against_measurements": "This method missed its check: for six elements, differences between mean shifts were 0.32 V off, where 0.25 was allowed and predicting no change gives 0.44. That supports a large change's direction, and not its size. The other quantities are unchecked. No measured shift was compared for Ce. No measured shift was compared for Lu.", "limits": "There is no silicon channel, gate metal or fixed charge, and the layer was put at the interface by hand. The potentials have no explicit long-range electrostatics. PET-MAD's energies favour large dipoles more than r²SCAN's do, so it probably exaggerates differences between layers. The slab's free faces can set its gap. The melt's height is fixed by an assumed volume for each oxide, which the added thickness mostly repeats.", "note": "This is one small glass. Its step scatters from glass to glass by 0.6 to 1.2 V, depending on the layer, so only the mean of many is a prediction. A state's shares are as the DFT code divides it among the atoms, and another division would give other shares.", "zero_of_the_shifts": "The blank only adds HfO₂ to HfO₂, which should shift nothing, yet its vacuum step lies 0.26 ± 0.05 V from that of the stack with no layer, for an unknown cause. So the zero of these shifts is unsure by about that much, and those from the blank were mostly more negative than the measured ones.", "threshold_shift_of_all_cells_V": {"mean": -0.427, "standard_error": 0.062, "cells": 127, "mean_from_the_stack_with_no_layer": -0.159}, "r2SCAN": {"vacuum_step_hafnia_less_silica_eV": -1.902, "slab_gap_eV": 0.96, "highest_filled_state_shares": {"O": 0.86, "Si": 0.01, "Hf": 0.0, "Lu": 0.12, "Ce": 0.01}, "lowest_empty_state_shares": {"O": 0.04, "Si": 0.0, "Hf": 0.0, "Lu": 0.0, "Ce": 0.96}, "threshold_shift_V": 0.222, "largest_force_left_eV_per_angstrom": 0.431, "dopants": {"Ce": {"effective_coordination_number": 4.94, "oxygen_bond_angstrom": 2.247, "share_of_its_oxygens_on_Si": 0.44, "share_of_its_oxygens_on_Hf": 0.44}, "Lu": {"effective_coordination_number": 4.57, "oxygen_bond_angstrom": 2.158, "share_of_its_oxygens_on_Si": 0.56, "share_of_its_oxygens_on_Hf": 0.22}}, "Si_O_Si_bridges": 42, "oxygens_on_one_Si": 12, "O_O_bonds": 0}, "structure_from_the_learned_potentials": {"cell_angstrom": [10.5, 10.5, 30.0], "elements": "O O Si O O Si O Si Si O O O Si O O O O O O O O O O Si O O O O O Si Si O Si Si O O O O Si O O O O Si Si O Si Si Si O O Si Si O Si O O O Si O O O Si O Si O O Si O O O Si O O Hf O O O Hf O Hf O O O O O O Hf O O Hf O O O O O Hf O Hf O Hf O Hf O Hf Hf O Hf Hf Hf O Hf O O Hf O O Hf O Hf O Hf O O O O O O O O Hf Hf O Hf O O O O Hf O Hf O O O O Lu O Ce O O O Ce O Ce Ce O O O Ce O O O O Ce O Lu O", "tags": "10111001000001111011110001100110010111100010001010000010110100100001101012122121121112211211112112221122221222212121212211221221111211122221121211111111111111111111111", "positions_angstrom": [[4.111, 3.19, 10.865], [4.267, 9.809, 9.058], [1.333, 0.624, 11.975], [2.401, 4.309, 12.427], [10.168, 8.257, 16.832], [1.011, 0.326, 7.01], [6.202, 9.382, 7.137], [8.299, 4.5, 15.599], [4.406, 6.244, 7.479], [1.91, 1.123, 5.909], [3.037, 5.492, 7.87], [6.726, 3.792, 5.45], [10.164, 8.204, 6.898], [0.994, 6.296, 10.292], [8.068, 7.09, 17.6], [2.455, 0.249, 10.851], [8.381, 2.107, 12.059], [7.624, 4.59, 7.868], [8.372, 3.768, 17.06], [2.58, 7.062, 18.414], [1.862, 1.868, 12.826], [0.068, 1.138, 11.093], [8.337, 10.475, 8.128], [10.288, 6.881, 9.439], [7.386, 8.302, 9.176], [1.984, 3.93, 9.65], [8.505, 10.204, 10.737], [5.408, 3.419, 7.731], [9.9, 5.67, 8.433], [2.321, 6.982, 10.904], [5.653, 2.857, 11.269], [10.489, 1.35, 7.716], [3.357, 1.663, 6.436], [2.982, 4.306, 10.877], [8.288, 2.269, 6.796], [8.145, 3.337, 14.475], [0.752, 3.162, 18.504], [6.163, 1.127, 14.189], [8.075, 8.58, 10.66], [9.252, 4.658, 5.946], [2.946, 2.609, 7.717], [0.332, 9.541, 6.285], [3.473, 5.855, 10.72], [2.288, 4.052, 8.045], [7.985, 3.82, 6.478], [8.599, 2.178, 9.432], [8.974, 1.261, 10.802], [4.647, 9.438, 7.517], [2.734, 9.833, 9.565], [0.233, 6.815, 6.263], [1.908, 10.267, 8.235], [6.268, 4.406, 8.721], [8.918, 1.454, 8.034], [4.84, 5.424, 6.113], [2.423, 3.134, 13.593], [10.433, 8.205, 8.512], [5.944, 3.092, 15.697], [6.465, 3.826, 10.208], [7.622, 9.087, 7.791], [9.273, 7.441, 10.617], [4.16, 0.255, 6.664], [5.475, 5.844, 8.688], [9.178, 2.716, 13.348], [4.175, 7.852, 7.27], [10.364, 5.351, 6.901], [8.543, 8.26, 6.738], [1.026, 4.237, 7.044], [5.464, 2.615, 14.208], [9.894, 7.614, 14.163], [4.233, 2.712, 5.52], [2.003, 7.175, 12.461], [5.255, 3.833, 6.135], [0.127, 4.493, 20.788], [6.63, 0.878, 24.49], [6.975, 2.594, 20.428], [6.633, 4.378, 24.5], [1.378, 0.876, 24.491], [9.63, 5.405, 15.476], [2.674, 9.619, 24.122], [8.89, 2.662, 19.645], [6.581, 6.116, 20.434], [9.4, 2.626, 22.731], [5.526, 0.921, 20.824], [2.771, 7.792, 20.815], [8.051, 0.722, 20.717], [9.071, 7.878, 24.543], [6.678, 6.125, 22.538], [9.576, 4.313, 18.728], [5.743, 4.284, 20.949], [6.675, 9.628, 22.533], [1.526, 9.498, 20.462], [2.706, 4.629, 20.391], [0.19, 7.87, 20.821], [7.708, 4.832, 19.424], [6.679, 2.634, 22.536], [3.04, 2.084, 19.312], [1.53, 6.189, 20.31], [1.426, 6.122, 22.538], [2.677, 2.622, 24.124], [6.63, 7.879, 24.492], [6.91, 9.551, 20.384], [0.549, 0.92, 20.758], [7.926, 9.625, 24.117], [4.146, 9.621, 22.731], [0.012, 0.876, 23.017], [7.927, 2.624, 24.121], [6.121, 2.331, 18.626], [7.927, 6.125, 24.124], [2.675, 6.12, 24.126], [0.012, 7.875, 23.018], [3.82, 7.872, 24.548], [4.537, 0.869, 18.882], [3.825, 4.37, 24.55], [3.829, 2.678, 14.282], [5.261, 7.872, 23.021], [8.243, 9.686, 18.808], [4.149, 6.122, 22.738], [9.499, 0.741, 19.215], [1.378, 7.872, 24.494], [0.015, 4.375, 23.021], [5.358, 6.383, 18.846], [4.155, 8.023, 19.335], [9.071, 0.872, 24.542], [9.398, 9.626, 22.725], [5.564, 9.508, 18.841], [3.819, 0.867, 24.544], [1.429, 2.632, 22.537], [3.116, 9.856, 19.314], [7.949, 7.693, 20.379], [2.054, 9.101, 15.912], [9.361, 7.952, 18.876], [5.266, 4.374, 23.025], [5.459, 7.927, 20.94], [1.64, 2.981, 20.367], [8.108, 9.834, 15.428], [4.151, 2.625, 22.737], [1.425, 9.623, 22.534], [9.074, 4.373, 24.544], [5.26, 0.872, 23.018], [0.085, 6.166, 18.696], [1.497, 7.468, 16.782], [1.382, 4.375, 24.499], [1.616, 3.78, 14.82], [9.399, 6.125, 22.734], [1.997, 6.581, 15.121], [6.011, 10.174, 12.524], [5.866, 1.287, 11.189], [0.076, 10.338, 15.385], [7.126, 8.466, 11.922], [1.334, 1.208, 16.106], [7.047, 5.534, 15.613], [5.875, 4.541, 17.488], [3.907, 4.372, 17.237], [0.576, 5.717, 13.729], [2.576, 2.696, 16.857], [2.503, 8.312, 10.047], [4.11, 1.256, 17.001], [1.115, 9.979, 13.11], [8.376, 7.542, 15.576], [9.265, 1.073, 17.209], [4.338, 9.334, 13.192], [10.076, 3.97, 12.906], [9.654, 1.426, 14.221], [7.519, 1.253, 16.054], [0.276, 9.582, 18.922], [2.631, 8.63, 13.858], [5.841, 3.398, 12.826]]}, "structure_after_r2SCAN": {"cell_angstrom": [10.5, 10.5, 30.0], "elements": "O O Si O O Si O Si Si O O O Si O O O O O O O O O O Si O O O O O Si Si O Si Si O O O O Si O O O O Si Si O Si Si Si O O Si Si O Si O O O Si O O O Si O Si O O Si O O O Si O O Hf O O O Hf O Hf O O O O O O Hf O O Hf O O O O O Hf O Hf O Hf O Hf O Hf Hf O Hf Hf Hf O Hf O O Hf O O Hf O Hf O Hf O O O O O O O O Hf Hf O Hf O O O O Hf O Hf O O O O Lu O Ce O O O Ce O Ce Ce O O O Ce O O O O Ce O Lu O", "tags": "10111001000001111011110001100110010111100010001010000010110100100001101012122121121112211211112112221122221222212121212211221221111211122221121211111111111111111111111", "positions_angstrom": [[4.052, 3.274, 10.775], [4.267, 9.809, 9.058], [1.341, 0.724, 11.922], [2.226, 4.572, 12.234], [9.624, 8.688, 16.154], [1.011, 0.326, 7.01], [6.202, 9.382, 7.137], [8.097, 4.82, 15.123], [4.406, 6.244, 7.479], [1.91, 1.123, 5.909], [3.037, 5.492, 7.87], [6.726, 3.792, 5.45], [10.164, 8.204, 6.898], [0.96, 6.348, 10.405], [7.289, 7.757, 16.726], [2.449, 0.128, 10.88], [8.291, 2.08, 12.007], [7.624, 4.59, 7.868], [8.051, 4.452, 16.703], [1.99, 7.465, 18.054], [1.987, 2.078, 12.5], [0.03, 1.066, 11.027], [8.337, 10.475, 8.128], [10.288, 6.881, 9.439], [7.386, 8.302, 9.176], [1.905, 3.981, 9.616], [8.394, 10.189, 10.782], [5.408, 3.419, 7.731], [9.9, 5.67, 8.433], [2.378, 7.062, 10.802], [5.577, 2.905, 11.227], [10.489, 1.35, 7.716], [3.357, 1.663, 6.436], [2.951, 4.409, 10.766], [8.288, 2.269, 6.796], [8.14, 3.431, 14.285], [0.345, 3.858, 18.068], [5.585, 1.403, 14.142], [8.033, 8.556, 10.683], [9.252, 4.658, 5.946], [2.946, 2.609, 7.717], [0.332, 9.541, 6.285], [3.506, 5.93, 10.595], [2.288, 4.052, 8.045], [7.985, 3.82, 6.478], [8.599, 2.178, 9.432], [8.929, 1.234, 10.779], [4.647, 9.438, 7.517], [2.734, 9.823, 9.527], [0.233, 6.815, 6.263], [1.908, 10.267, 8.235], [6.268, 4.406, 8.721], [8.918, 1.454, 8.034], [4.84, 5.424, 6.113], [2.181, 3.398, 13.36], [10.433, 8.205, 8.512], [5.829, 3.432, 15.484], [6.472, 3.795, 10.184], [7.622, 9.087, 7.791], [9.238, 7.418, 10.612], [4.16, 0.255, 6.664], [5.475, 5.844, 8.688], [9.152, 2.914, 13.118], [4.175, 7.852, 7.27], [10.364, 5.351, 6.901], [8.543, 8.26, 6.738], [1.026, 4.237, 7.044], [5.178, 2.975, 14.077], [9.681, 7.879, 13.47], [4.233, 2.712, 5.52], [2.149, 7.462, 12.322], [5.255, 3.833, 6.135], [-0.415, 5.076, 20.34], [6.099, 1.449, 24.02], [6.45, 3.069, 19.975], [6.102, 4.949, 24.03], [0.848, 1.447, 24.021], [9.371, 5.804, 14.928], [2.143, 10.19, 23.652], [8.356, 3.219, 19.21], [6.011, 6.688, 19.956], [8.869, 3.197, 22.261], [5.019, 1.447, 20.373], [2.241, 8.372, 20.365], [7.563, 1.194, 20.224], [8.541, 8.449, 24.073], [6.147, 6.696, 22.069], [9.104, 4.886, 18.388], [5.292, 4.818, 20.434], [6.144, 10.199, 22.063], [0.905, 10.038, 19.973], [2.171, 5.228, 20.049], [-0.314, 8.421, 20.429], [7.232, 5.586, 18.866], [6.148, 3.205, 22.067], [2.6, 2.714, 18.906], [0.971, 6.797, 19.88], [0.896, 6.693, 22.069], [2.146, 3.193, 23.654], [6.1, 8.45, 24.022], [6.352, 10.088, 19.886], [0.018, 1.472, 20.228], [7.395, 10.196, 23.647], [3.616, 10.192, 22.261], [-0.518, 1.447, 22.547], [7.396, 3.195, 23.651], [5.738, 2.719, 18.166], [7.396, 6.696, 23.654], [2.145, 6.691, 23.656], [-0.519, 8.446, 22.548], [3.289, 8.443, 24.079], [3.985, 1.385, 18.48], [3.294, 4.941, 24.081], [3.575, 3.23, 14.176], [4.73, 8.443, 22.551], [7.552, 10.342, 18.136], [3.618, 6.693, 22.268], [8.961, 1.291, 18.717], [0.848, 8.443, 24.024], [-0.515, 4.946, 22.551], [4.823, 6.951, 18.37], [3.567, 8.556, 18.853], [8.54, 1.443, 24.072], [8.867, 10.197, 22.255], [5.0, 10.044, 18.332], [3.288, 1.438, 24.074], [0.898, 3.203, 22.067], [2.536, 10.414, 18.869], [7.383, 8.287, 19.717], [1.69, 9.334, 15.815], [8.58, 8.514, 18.042], [4.735, 4.945, 22.555], [4.911, 8.508, 20.454], [1.17, 3.582, 19.936], [7.488, 10.176, 14.659], [3.621, 3.196, 22.267], [0.894, 10.194, 22.065], [8.544, 4.944, 24.074], [4.73, 1.443, 22.549], [-0.557, 6.82, 18.18], [0.866, 7.664, 16.402], [0.851, 4.946, 24.029], [1.207, 3.937, 14.509], [8.868, 6.696, 22.265], [1.641, 6.83, 14.835], [6.114, 10.3, 12.73], [5.753, 1.334, 11.287], [-0.048, 10.774, 15.264], [7.115, 8.41, 12.0], [0.953, 1.597, 16.405], [6.811, 5.803, 14.849], [5.661, 5.22, 16.935], [3.726, 4.908, 16.699], [0.302, 6.065, 13.17], [2.186, 3.302, 16.517], [2.473, 8.261, 9.78], [3.735, 1.783, 16.599], [1.216, 10.222, 13.192], [7.912, 7.892, 14.602], [8.669, 1.573, 16.696], [4.632, 9.213, 13.642], [9.855, 4.212, 12.478], [10.037, 1.762, 13.806], [6.737, 1.262, 16.023], [-0.397, 10.057, 18.414], [2.665, 8.765, 13.898], [5.726, 3.624, 12.711]]}, "run_times": ["melt and quench of 2 cells with the learned potential PET-MAD, 64 runs (167 atoms): 2,022 to 11,481 s each on 4 vCPUs (AMD EPYC, Intel Xeon).", "r²SCAN relaxation, 128 runs (167 atoms): 419 to 11,751 s each on 16 vCPUs (AMD EPYC, Intel Xeon).", "HSE06 single point, 4 runs (167 atoms): 603 to 1,278 s each on 16 vCPUs (AMD EPYC, Intel Xeon)."]}